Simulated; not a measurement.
{"formula": "MgRh5In4", "space_group": "P4/mmm", "property": "Bader charges", "method": {"name": "r²SCAN, with Bader's analysis of the density", "program": "our DFT code", "known_error": "In our tests on over 100 crystals, our DFT code's and VASP's mean charges of an element differed by 0.01 e in the median, and by about 0.3 e at most, in perchlorates, where our DFT code's match a calculation with all the electrons."}, "notes": ["Sites are numbered by element in the order of the structure's list, and are given only where an element's atoms differ by 0.05 e or more.", "A Bader charge is not an oxidation state: in a salt it's usually smaller, and in an alloy it also counts how the atoms share the space.", "Our own script averages the atoms' charges, and gives any maximum of the density on a bond between two like atoms of a non-metal or metalloid to those atoms.", "Electrons between the atoms, as in an electride, count as an atom's unless the density has a maximum there."], "structure": {"cell": {"a": 3.189, "c": 15.844}, "sites": [["Mg", "1a", 0, 0, 0], ["Rh", "1d", 0.5, 0.5, 0.5], ["Rh", "2h", 0.5, 0.5, 0.0974], ["Rh", "2h", 0.5, 0.5, 0.2981], ["In", "2g", 0, 0, 0.1936], ["In", "2g", 0, 0, 0.3981]], "relaxed_in": "r²SCAN", "starting_structure": "a calculated one from the Alexandria database"}, "values": {"mean_charges_e": {"Mg": 1.6, "Rh": -0.86, "In": 0.68}, "charges_of_unlike_sites_e": {"Rh1": -0.69, "Rh2": -1.12, "Rh3": -0.68}, "mean_basin_volumes_Å3": {"Mg": 5.3, "Rh": 19.3, "In": 14.8}}, "ground_state": {"method": "r²SCAN", "program": "our DFT code", "energy_above_hull_meV_per_atom": 30, "magnetic_order": "none"}, "run_times": {"this_property": ["Our DFT code, r²SCAN single point with Bader charges (10 atoms, 512 k-points): 24 s on 4 vCPUs (AMD EPYC)."]}}